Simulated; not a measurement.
{"formula": "Fe8N", "space_group": "I4/mmm", "property": "pair of antisites", "of": {"defect": "Fe and N on each other's sites", "ends_as": "another defect, in which an exchanged atom lies far from the site that it was given", "charge": 0}, "method": {"name": "r²SCAN supercell, relaxed in a fixed cell", "program": "dft", "known_error": "It wasn't checked against measurement; in our tests larger cells changed it by up to 0.52 eV, and may change it by more where the two atoms aren't neighbours or leave their sites."}, "notes": ["Two nearby atoms of unlike elements, from among Fe and N, were exchanged in a ferromagnetic supercell of 72 atoms that repeats every 10.2 Å, and all atoms were relaxed in the fixed cell.", "An element's sites are numbered in the order in which the structure lists them.", "The remaining notes are on the crystal's structure and ground state.", "r²SCAN can give a metal moments that are too large, or that the real one lacks, and can choose the wrong order."], "caution": "Some of these results are doubtful; see the notes after them.", "values": {"energy_to_exchange_two_nearby_atoms_eV": 7.64}, "structure": {"cell": {"a": 5.72, "c": 6.173}, "sites": [["Fe", "4d", 0, 0.5, 0.25], ["Fe", "4e", 0, 0, 0.2985], ["Fe", "8h", 0.2409, 0.2409, 0], ["N", "2a", 0, 0, 0]], "relaxed_in": "r²SCAN", "starting_structure": "a calculated one from the Materials Project"}, "ground_state": {"method": "r²SCAN", "program": "dft", "energy_above_hull_meV_per_atom": 0, "magnetic_order": "ferromagnetic"}, "notes_on_the_results": {"notes": ["The cheapest pair that stays exchanged is Fe2–N (4.33 Å), whose exchange takes 7.64 eV.", "The exchanged N ends 1.0 Å from the site that it was given, so the energy is that of what the swap turns into, and not of a plain pair of antisites. The distances that shorten by 0.4 Å or more, to under 3.6 Å, are 1 Fe–Fe from 2.49 to 2.08 Å, 1 Fe–N from 2.49 to 1.80 Å, 4 Fe–N from 2.44 to 1.97 Å, 4 Fe–Fe from 3.99 to 3.51 Å and 4 Fe–N from 3.99 to 3.35 Å. In all, 1 N and 2 Fe move by 0.6 to 1.0 Å.", "The exchanged atoms' moments: Fe +2.1 μB, against +2.4 on its own site. Each is counted in a sphere whose size follows the atom's shortest bond, so part of a change can come from that. It changes the crystal's net moment by −1.30 μB.", "A learned potential (PET-OMat) gave DFT its first guesses, and looked for other minima only for other pairs. Also relaxed: Fe1–N (3.25 Å), 0.23 eV higher. Fe2–N (1.84 Å), Fe3–N (1.95 Å), Fe3–N (3.73 Å) and Fe2–N (4.23 Å) don't count, since on relaxing one of the two atoms goes back to its own site, or to another site of its element, or a like atom takes the site that it left. But the exchange of Fe2–N (1.84 Å) then leaves another defect, with an atom of N 2.9 Å from the nearest N site. That takes only about 1.0 eV, on the relaxation's k-points and with no further check, so the crystal may disorder more easily than its swap suggests. The relaxation kept any symmetry that the pair has, which may be all that stops its atoms from going back."]}, "run_times": {"this_property": ["The learned potential PET-OMat, relaxations of a supercell with an antisite pair, 2 runs (72 atoms, 3 defect positions): 53 to 55 s each on 16 vCPUs.", "r²SCAN relaxation in a fixed cell, 10 runs (72 atoms, 3×3×3 k-mesh, spin-polarised): from 2.3 min (6 steps) to 6.7 min (13 steps) on 16 vCPUs (AMD EPYC), summing to 42 min.", "r²SCAN single point, 11 runs (spin-polarised): from 12 s (9 atoms, 1,536 k-points) to 11 min (72 atoms, 192 k-points) on 16 vCPUs (AMD EPYC), summing to 40 min.", "r²SCAN single point (9 atoms, 6×6×6 k-mesh, spin-polarised): 14 s on 4 vCPUs (AMD EPYC).", "Together these used 22 vCPU-hours.", "Its runs, timed or not, include those on the perfect crystal."]}}